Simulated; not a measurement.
{"property": "capture of carriers at a defect's level", "host": "α-quartz SiO₂", "formula": "SiO2", "space_group": "P3_221", "defect": "Hf on a site of Si next to P on a site of Si", "symbol": "Hf_Si–P_Si", "level": "(0/-1)", "method": "Every value is calculated by DFT, and not measured, in our plane-wave PAW DFT code. Each is under its method's name: the screened hybrid HSE06; DD-r²SCAN, which is r²SCAN with a share of 1/ε∞ = 0.417 of unscreened exact exchange; the middle-range hybrid HISS; or plain r²SCAN, whose gap is too narrow. The cell has 144 sites, on r²SCAN's lattice, with one mean-value k-point and smooth cutoffs centred on 510 eV (HSE06 and HISS) and 540 eV (DD-r²SCAN and r²SCAN). Each charge's start came from a search of many sites, shapes and spins in r²SCAN and HSE06, on an earlier build. HSE06 relaxed those starts. To find two states that a downhill path joins, one charge's structure is then given the other charge and relaxed. Each method relaxed both states at those spins, and followed each along the line through the minima, with closed shells kept unpolarised. Lower electronic states were searched for at both minima's structures, and not at the other points. The points take a looser SCF tolerance than the default, which moved a test's energy by under 0.2 meV. Where the carrier leaves its orbital on the defect, the difference of the two curves is extended as a straight line. Levels have Kumagai and Oba's correction (Phys. Rev. B 89, 195205), and count from that method's own band edges. The ions beyond the cell are added, as a second vibration that a point charge displaces, to the relaxation energies, Huang–Rhys factors, light, barriers and cross-sections. Cross-sections follow Alkauskas, Yan and Van de Walle (Phys. Rev. B 90, 075202), on each method's anharmonic curves. All take HSE06's electron–phonon coupling with the bands within 26 meV of the edge, uncorrected for the cell's charge, and a point charge's Sommerfeld factor at HSE06's harmonic mean mass. That analysis is by our own code. There is no spin–orbit coupling, dispersion term, vibrational entropy or narrowing of the gap by vibrations.", "lab_check": {"result": "This kind missed most of the marks that were set before it was compared with measurements. Only its levels passed. The figures are HSE06's, mostly for Si, Ge and GaN, and no gate oxide or silicon nitride was checked.", "levels": "Passed in HSE06 and DD-r²SCAN, and missed in the other two. 55 of 57 were found, and missed by 0.13 eV on average (10% of the gap), and by up to 0.67. DD-r²SCAN's missed by 0.13, HISS's by 0.18 and r²SCAN's by 0.28. Differences within a host missed by 0.14 eV, which is 90% of their mean size, though those over 0.2 eV had the right sign in 93% of pairs. The only three in oxides (Ga₂O₃ and ZnO) were all about 0.4 eV too shallow (34 to 71% of their depth). HSE06's gaps of GaN and AlN are 8% too narrow, and the other hybrids' 5 to 16% too wide. Oxides' gaps may be further off.", "relaxation_energies": "Missed. 20 were too large by 0.17 eV on average (53% of the measured mean), as an offset and not a factor, and the other hybrids' were larger still. In GaN about 0.07 eV of that comes from how the measured ones are defined. Changes within a host were good to 28%, and those over 0.1 eV had the right sign in 96% of pairs. Ten phonon energies were 37% too low, largely as they leave out the ions beyond the cell.", "light": "Missed. All 16 energies were too low, by 0.45 eV on average (17%; DD-r²SCAN's missed by 12% and HISS's by 11%) and by up to 1.3 in ZnO, though changes over 0.2 eV within a host all had the right sign. Ten widths in GaN were within 11% on average, but their order was unreliable.", "cross_sections": "Missed badly. 30 of 44 got a value. The 16 that release under three times their relaxation energy were off by a median factor of 10, and by up to 10⁵. The other 14 were off by a median factor of about 6,000, and by up to 10¹⁰ or more, nearly all too low, as were all 7 at attractive centres.", "barriers": "Missed. The cross-sections' own had a value for only 11, which missed by 0.02 eV on average, or as much as their size. Of the 16 classical barriers on the curves, 8 were under 0.1 eV, and the rest were 0.12 to 2.3 eV. So a high barrier or a small cross-section here doesn't show that the real capture is slow."}, "known_error": "A random sample, of 69 levels of 25 defects, was repeated in HSE06 in a cell about twice as large, at one k-point. In gaps over 2 eV the levels moved by 0.3% of the gap on average, the relaxation energies by 1.5% of their mean and the barriers by 5% of theirs. In narrower gaps those were 1.3%, 7% and 27%, the last mostly in a few cases. Cross-sections typically moved under twofold, but at worst by over 10⁵ (in Ge). By the later, fuller set of those repeats, about one in nine distances between the minima, and one in seven Huang–Rhys factors, moved by 10% or more. Searching 26 crossings in all coordinates changed their barriers by about 20% of their mean, and lowered 5 by over 0.1 eV. In a small cell, VASP's HSE06 repeated 172 sums of the two relaxation energies to 0.3% of their mean in the wider gaps, and to 0.5% in the narrower. In one more it ended in another electronic state, and was 55% higher. A barrier that rests on an extended curve is rough. Searching 61 defects again, with three times the random moves, found a lower state at 7 of their 183 stable charges (4%).", "definitions": "Q is the mass-weighted distance along the straight line from the higher charge's minimum (x = 0) to the lower's (x = 1). A charge's relaxation energy is its energy at the other's structure above its own minimum. Its phonon energy is from the cell's curvature along Q about that minimum, and its Huang–Rhys factor counts the phonons in its relaxation. A barrier on the curves is the least classical energy at which the two states meet, with the carrier at its band's edge. Tunnelling or a crossing off the line can make a real activation energy far lower, and a repulsive centre's field adds to it. Marcus's is (released − λ)²/4λ, for the mean relaxation energy λ, where the two are within twofold. A capture is inverted if it releases more than the final charge's relaxation energy. Light's energies are vertical ones, between the level and that band's edge. They're given where they lie in the gap and both charges keep the carrier on the defect, and don't show that it glows. A width is at half height, for a Gaussian. It takes one vibration along the line for all those in the cell, and so is narrower than they would give wherever soft and stiff ones both take part. A cross-section is for direct capture by many phonons alone, into one final structure, and is the coefficient over √(3kT/m), with the density-of-states mass. It leaves out capture through excited or hydrogen-like states, other vibrations, Auger capture and light, so a real one can be far larger. The carrier is taken to be in its band, though many oxides trap holes by themselves. A host's atom between the sites, with an empty site beside it, has sometimes just swung aside by about 1 Å, with its bonds whole. A small v is a vacancy.", "notes_with_values_in_HSE06_unless_they_name_another_method": ["Some of these results are doubtful; see the notes after them."], "band_gap_eV": {"HSE06": 7.82, "DD-r²SCAN": 10.58, "HISS": 8.97, "r²SCAN": 6.61}, "level_above_valence_band_eV": {"HSE06": 4.82, "DD-r²SCAN": 6.6, "HISS": 5.53, "r²SCAN": 3.99}, "distance_between_the_minima_u½Å": {"HSE06": 8.57, "DD-r²SCAN": 9.07, "HISS": 8.82, "r²SCAN": 8.31}, "longest_move_of_an_atom_Å": {"HSE06": 0.65, "DD-r²SCAN": 0.69, "HISS": 0.67, "r²SCAN": 0.64}, "part_of_each_relaxation_energy_from_ions_beyond_the_cell_eV": 0.33, "states": [{"charge": 0, "net_spin_μB": 1, "structure_in_HSE06": "One Hf lies 0.30 Å from a 4-fold site of Si, with 5 O at 1.91 to 2.82 Å. One P lies 0.44 Å from a 4-fold site of Si, with 4 O at 1.57 to 1.73 Å. Those two atoms are 3.17 Å apart.", "relaxation_energy_eV": {"HSE06": 2.28, "DD-r²SCAN": 2.46, "HISS": 2.42, "r²SCAN": 2.15}, "phonon_energy_meV": {"HSE06": 23, "DD-r²SCAN": 24, "HISS": 24, "r²SCAN": 22}, "Huang_Rhys_factor": {"HSE06": 89.0, "DD-r²SCAN": 91.0, "HISS": 90.0, "r²SCAN": 84.0}}, {"charge": -1, "net_spin_μB": 0, "structure_in_HSE06": "One O lies between the sites, with 1 Si at 1.59 Å and 1 Hf at 2.16 Å. One Hf lies 0.64 Å from a 4-fold site of Si, with 5 O at 1.93 to 2.16 Å. One P lies 0.72 Å from a 4-fold site of Si, with 3 O at 1.60 to 1.66 Å. A 2-fold site of O is empty, 1.06 Å from the O, 2.89 Å from the Hf and 1.83 Å from the P.", "relaxation_energy_eV": {"HSE06": 2.71, "DD-r²SCAN": 3.07, "HISS": 3.0, "r²SCAN": 2.57}, "phonon_energy_meV": {"HSE06": 20, "DD-r²SCAN": 20, "HISS": 20, "r²SCAN": 20}, "Huang_Rhys_factor": {"HSE06": 120.0, "DD-r²SCAN": 140.0, "HISS": 140.0, "r²SCAN": 120.0}}], "electron_capture": {"reaction": "Hf_Si–P_Si(0) + e⁻ → Hf_Si–P_Si(-1)", "centre": "neutral", "energy_released_eV": {"HSE06": 3.0, "DD-r²SCAN": 3.98, "HISS": 3.44, "r²SCAN": 2.61}, "barrier_on_the_curves_eV": {"HSE06": 0.02, "HISS": 0.04, "r²SCAN": 0.0}, "Marcus's_barrier_eV": {"HSE06": 0.03, "DD-r²SCAN": 0.13, "HISS": 0.05, "r²SCAN": 0.01}, "emitted_light_eV": {"HSE06": 0.29, "DD-r²SCAN": 0.91, "HISS": 0.44}, "its_width_at_0_K_eV": {"DD-r²SCAN": 0.61}, "absorbed_light_that_frees_the_carrier_eV": {"HSE06": 5.28, "DD-r²SCAN": 6.43, "HISS": 5.86, "r²SCAN": 4.76}, "direct_multiphonon_cross_section_at_300_K_cm²": {"HSE06": 1.3e-14, "DD-r²SCAN": 4.7e-16, "HISS": 7.9e-15, "r²SCAN": 1.9e-14}, "its_range_among_the_hybrids_in_decades": 1.4, "in_HSE06": {"coupling_eV_per_u½Å": 0.014, "coupling_taken_at": "Hf_Si–P_Si(-1)", "Sommerfeld_factor_at_300_K": 1.0, "coefficient_at_300_K_cm³_per_s": 2.1e-07, "cross_section_cm²": {"150 K": 1.7e-14, "450 K": 1e-14}, "its_activation_energy_near_300_K_eV": -0.01}}, "hole_capture": {"reaction": "Hf_Si–P_Si(-1) + h⁺ → Hf_Si–P_Si(0)", "centre": "attractive", "energy_released_eV": {"HSE06": 4.82, "DD-r²SCAN": 6.6, "HISS": 5.53, "r²SCAN": 3.99}, "barrier_on_the_curves_eV": {"DD-r²SCAN": "over 2.5", "HISS": "over 2.5"}, "Marcus's_barrier_eV": {"HSE06": 0.54, "DD-r²SCAN": 1.34, "HISS": 0.73, "r²SCAN": 0.28}, "emitted_light_eV": {"HSE06": 2.54, "DD-r²SCAN": 4.15, "HISS": 3.11, "r²SCAN": 1.84}, "its_width_at_0_K_eV": {"HSE06": 0.56, "DD-r²SCAN": 0.55, "HISS": 0.56, "r²SCAN": 0.55}, "absorbed_light_that_frees_the_carrier_eV": {"HSE06": 7.53, "DD-r²SCAN": 9.67, "HISS": 8.53, "r²SCAN": 6.56}, "doubts_on_the_cross_section": "An attractive centre often captures much faster through its hydrogen-like states.", "direct_multiphonon_cross_section_at_300_K_cm²": {"HSE06": 9.7e-24, "DD-r²SCAN": "under 1e-24", "HISS": "under 1e-24", "r²SCAN": 2.2e-19}, "in_HSE06": {"coupling_eV_per_u½Å": 0.0069, "coupling_taken_at": "Hf_Si–P_Si(0)", "Sommerfeld_factor_at_300_K": 63.0, "coefficient_at_300_K_cm³_per_s": 5.5e-17, "cross_section_cm²": {"150 K": 3.6e-24, "450 K": 3.7e-23}, "its_activation_energy_near_300_K_eV": 0.06}}, "agreement_between_methods": {"the_level_lies": {"in the gap's upper half": "HSE06, DD-r²SCAN, HISS and r²SCAN"}, "the_lower_barrier_on_the_curves_is": {"the electron's": "HSE06, DD-r²SCAN, HISS and r²SCAN"}, "the_electron's_capture_is": {"inverted": "HSE06, DD-r²SCAN, HISS and r²SCAN"}, "the_hole's_capture_is": {"inverted": "HSE06, DD-r²SCAN, HISS and r²SCAN"}, "range_of_λ_among_the_hybrids_as_percent_of_its_mean": 10}, "atoms_in_HSE06": {"orbital_that_takes_the_carrier": "By Löwdin's projections at x = 0.5 and one k-point, which can make like atoms differ, it has 53% on P1 (mostly p), 19% on O4 (mostly p) and 10% on O3 (mostly p), and 0% on the half of the atoms that is furthest from the defect.", "bonds_and_near_distances_that_change_most_Å_from_0_to_-1": ["O4–P1 1.731 → 2.506", "O4–Hf1 2.822 → 2.158", "O7–Hf1 1.926 → 2.045", "O2–P1 1.597 → 1.662", "Si1–O4 1.628 → 1.586", "O8–Si1 1.620 → 1.660"], "columns": "atom | place at x = 0, in Å from the defect's middle | move to x = 1, in Å | moments at x = 0 and 1, in μB | Bader charges likewise", "nearest_atoms": ["Hf1 | -1.30 0.25 -0.87 | 0.15 -0.28 0.25 | 0.01 0.00 | 2.75 2.79", "P1 | 1.30 -0.25 0.87 | 0.29 0.05 -0.02 | 0.52 0.00 | 3.08 2.37", "O1 | 0.61 0.42 -0.37 | 0.16 -0.01 -0.01 | 0.02 0.00 | -1.49 -1.49", "O2 | 1.17 0.84 2.02 | 0.06 0.12 -0.05 | 0.04 0.00 | -1.63 -1.63", "O3 | 2.85 0.01 0.36 | 0.22 0.30 -0.01 | 0.14 0.00 | -1.61 -1.64", "O4 | -0.11 -1.17 1.26 | -0.46 -0.28 -0.35 | 0.17 0.00 | -1.58 -1.57", "O5 | -2.63 -0.28 0.40 | -0.07 0.29 0.14 | 0.00 0.00 | -1.50 -1.53", "O6 | -1.45 -1.04 -2.28 | -0.05 -0.15 0.14 | 0.00 0.00 | -1.49 -1.51", "O7 | -2.00 1.79 -1.78 | 0.20 -0.23 0.06 | 0.00 0.00 | -1.50 -1.55", "Si1 | -0.70 -2.02 2.52 | -0.12 -0.06 -0.17 | 0.02 0.00 | 3.34 3.33", "O8 | 0.45 -2.63 3.49 | -0.01 0.05 -0.18 | 0.00 0.00 | -1.68 -1.67"]}, "curves_in_HSE06": {"columns": "x | Q in u½Å | the cell's energy in eV above its own minimum, of Hf_Si–P_Si(0) | of Hf_Si–P_Si(-1). Brackets mark a point that the curve leaves out, as one charge's electrons are changing their state there or before it, and a dash one that wasn't obtained.", "points": ["-0.56 | -4.81 | 2.646 | (6.263)", "-0.44 | -3.81 | 1.446 | 5.010", "-0.32 | -2.73 | 0.640 | 4.033", "-0.21 | -1.78 | 0.238 | 3.369", "0.00 | 0.00 | 0.000 | 2.377", "0.17 | 1.43 | 0.099 | 1.713", "0.33 | 2.86 | 0.334 | 1.145", "0.50 | 4.29 | 0.648 | 0.678", "0.67 | 5.72 | 1.020 | 0.320", "0.83 | 7.14 | 1.450 | 0.086", "1.00 | 8.57 | 1.949 | 0.000", "1.39 | 11.95 | 3.564 | 0.631", "1.57 | 13.46 | 4.600 | 1.425", "1.75 | 14.97 | (5.911) | 2.616"]}, "host_crystal": {"primitive_cell_Å": ["4.9192 0.0000 0.0000", "-2.4596 4.2602 0.0000", "0.0000 0.0000 5.4160"], "supercell_matrix": [[-2, 1, 0], [-2, -3, 0], [2, 1, 2]], "nearest_image_Å": 13, "means_over_directions_in_r²SCAN": {"optical_permittivity": 2.4, "static_permittivity": 4.5, "mean_longitudinal_optical_phonon_meV": 124}, "masses_of_one_band_and_valley_in_HSE06": {"electron": {"density_of_states": 0.49, "harmonic_mean": 0.49}, "hole": {"density_of_states": 4.2, "harmonic_mean": 3.0}}}, "notes_on_the_results": {"notes_with_values_in_HSE06_unless_they_name_another_method": ["Hf_Si–P_Si(0) is never the lowest charge (a negative U), by at least 0.83 eV: +1 and -1 are equal at 5.50 eV from the valence band's edge.", "This Hf_Si–P_Si(-1) lies 0.15 eV above the lowest that was found at that charge, and so is metastable. The level between the two charges' lowest states is at 4.67 eV from the valence band's edge.", "In HSE06, DD-r²SCAN, HISS and r²SCAN an atom moves by over 0.6 Å, so one straight vibration describes the change only roughly.", "In HISS the bound on the hole's barrier holds only on this straight line. Two parabolas with the mean relaxation energy would cross at under half that height, so a bent path may be far lower.", "A level that involves a strongly relaxed state can depend on the cell. "]}, "run_times": ["HSE06 relaxation and search for lower electronic states in our DFT code, 4 runs (144 atoms): 19 to 24 s each on one H100.", "HSE06 in our DFT code: both charges' relaxations, the points of both curves, and the searches for lower electronic states (144 atoms): 186 s on one H100.", "HSE06 relaxation of the perfect supercell, and band edges in the primitive cell, in our DFT code (144 atoms): 15 s on one H200.", "HSE06 electron–phonon couplings with the band edges in our DFT code (144 atoms): 105 s on one H100.", "DD-r²SCAN in our DFT code: both charges' relaxations, the points of both curves, and the searches for lower electronic states (144 atoms): 219 s on one H100.", "DD-r²SCAN relaxation of the perfect supercell, and band edges in the primitive cell, in our DFT code (144 atoms): 14 s on one H200.", "HISS in our DFT code: both charges' relaxations, the points of both curves, and the searches for lower electronic states (144 atoms): 218 s on one H100.", "HISS relaxation of the perfect supercell, and band edges in the primitive cell, in our DFT code (144 atoms): 24 s on one H200.", "r²SCAN in our DFT code: both charges' relaxations, the points of both curves, and the searches for lower electronic states (144 atoms): 698 s on 32 vCPUs (AMD EPYC 9755).", "r²SCAN relaxation of the perfect supercell, and band edges in the primitive cell, in our DFT code (144 atoms): 10 s on 32 vCPUs (AMD EPYC)."]}